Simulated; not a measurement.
{"formula": "Ba2TiSeS3", "space_group": "Immm", "property": "electric field gradients and quadrupole couplings", "method": {"name": "r²SCAN+rVV10", "program": "dft", "known_error": "In our tests on 74 crystals, 83 quadrupole couplings of various elements lay typically 10% from the measured ones, and within 25% four times in five, though small ones can be far off."}, "notes": ["The gradients are for atoms at rest. Vzz is the tensor's principal value of largest size. A coupling is the size of eQVzz/h, for the isotope's tabulated quadrupole moment Q (Stone, IAEA, INDC(NDS)-0833, 2021). A site's number counts its element's sites in the structure's order."], "caution": "Some of these results are doubtful; see the notes after them.", "values": {"sites": {"Ba": {"Vzz_1e21_V_per_m2": -3.57, "asymmetry": 0.15, "isotope": "137Ba", "quadrupole_coupling_size_MHz": 20.4, "highest_NQR_line_MHz": 10.2}, "Ti": {"Vzz_1e21_V_per_m2": 1.45, "asymmetry": 0.42, "Vzz_axis": "along b (towards a neighbouring Se)", "isotope": "49Ti", "quadrupole_coupling_size_MHz": 8.64, "highest_NQR_line_MHz": 1.82}, "Se": {"Vzz_1e21_V_per_m2": 8.91, "asymmetry": 0.13}, "S1": {"Vzz_1e21_V_per_m2": 2.79, "asymmetry": 0.72, "isotope": "33S", "quadrupole_coupling_size_MHz": 4.68, "highest_NQR_line_MHz": 2.53}, "S2": {"Vzz_1e21_V_per_m2": 2.11, "asymmetry": 0.43, "isotope": "33S", "quadrupole_coupling_size_MHz": 3.54, "highest_NQR_line_MHz": 1.82}}}, "structure": {"cell": {"a": 4.739, "b": 4.936, "c": 15.728}, "sites": [["Ba", "4i", 0, 0, 0.3554], ["Ti", "2a", 0, 0, 0], ["Se", "2d", 0.5, 0, 0.5], ["S", "2b", 0, 0.5, 0.5], ["S", "4i", 0, 0, 0.1589]], "relaxed_in": "r²SCAN+rVV10", "starting_structure": "a calculated one from the Alexandria database"}, "ground_state": {"method": "r²SCAN+rVV10", "program": "dft", "energy_above_hull_meV_per_atom": 78, "magnetic_order": "none"}, "notes_on_the_results": {"notes": ["At Ba, Se, S1 and S2, a coarser mesh of k-points may change the gradient by up to a quarter, or by 0.04 × 10²¹ V/m² where it is small.", "The remaining notes are on the crystal's structure and ground state.", "The ground state's bands, in r²SCAN+rVV10, touch or overlap only slightly, and that functional can close a real gap."]}, "run_times": {"this_property": ["r²SCAN+rVV10 single point with electric field gradients, 2 runs (7 atoms): 13 s (1,125 k-points) and 17 s (2,304 k-points) on 16 vCPUs (AMD EPYC)."]}}